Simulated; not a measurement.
{"material": "amorphous SiO₂/largely crystalline HfO₂ with an oxide layer of 50% Bi and 50% Sn, at 3.6×10¹⁴ cations/cm²", "family": "thinner and thicker dipole layers between amorphous silica and largely crystalline hafnia", "design": {"dopant": "Bi", "codopant": "Sn", "share": 50, "cations": 4}, "added_cations_1e14_per_cm2": {"Bi": 1.81, "Sn": 1.81}, "method": "Learned potentials made this structure. NEP89 quenched the two films, and PET-MAD relaxed them, and then, with every mass set to 25 u, melted the middle of the stack at 5000 K, held it at 3200 K for 4.5 ps, cooled it to 1400 K in 9 ps and then to 100 K, and relaxed it. r²SCAN at 500 eV (PAW, Γ point, dipole correction) then relaxed it for up to 12 steps, towards 0.12 eV/Å. Atoms tagged 0 stayed where the potentials put them, and those tagged 2 moved as one body. The undoped stacks' and crystalline oxides' values were calculated beforehand in the DFT code, with the same PAW files. A threshold shift is the vacuum step of a blank, which is the same stack with a layer of HfO₂, less this stack's. The blank's layer has as many cations as this one. What HSE06 adds to the blank is taken from a blank with eight. No cell was tested for whether bonds still join the silica to the hafnia.", "check_against_measurements": "At this dose the method failed its check. With La, Al and Y, mean shifts from the blank were 0.165 V off, where predicting no shift gives 0.166, though the three came out in the measured order. From the stack with no layer, which wasn't the check's zero, they were 0.05 V off. The measured values were interpolated or scaled from other doses, and the other elements and quantities are unchecked at this one. No measured shift was compared for Bi. No measured shift was compared for Sn.", "limits": "There is no silicon channel, gate metal or fixed charge, and the layer was put at the interface by hand. The potentials have no explicit long-range electrostatics. PET-MAD's energies favour large dipoles more than r²SCAN's do, so it probably exaggerates differences between layers. The slab's free faces can set its gap. The melt's height is fixed by an assumed volume for each oxide, which the added thickness mostly repeats.", "note": "This is one small glass. Its step scatters from glass to glass by 0.6 to 1.2 V, depending on the layer, so only the mean of many is a prediction. A state's shares are as the DFT code divides it among the atoms, and another division would give other shares.", "zero_of_the_shifts": "The blank only adds HfO₂ to HfO₂, which should shift nothing, yet its vacuum step lies 0.21 ± 0.05 V from that of the stack with no layer, for an unknown cause. So the zero of these shifts is unsure by about that much, and those from the blank were mostly more negative than the measured ones. This layer's mean shift is negative from the blank and positive from the stack with no layer, so the calculation doesn't show which way it moves a threshold.", "threshold_shift_of_all_cells_V": {"mean": -0.192, "standard_error": 0.061, "cells": 123, "mean_from_the_stack_with_no_layer": 0.01}, "r2SCAN": {"vacuum_step_hafnia_less_silica_eV": -1.901, "slab_gap_eV": 3.005, "highest_filled_state_shares": {"Si": 0.06, "O": 0.94, "Hf": 0.0, "Sn": 0.0, "Bi": 0.0}, "lowest_empty_state_shares": {"Si": 0.02, "O": 0.55, "Hf": 0.04, "Sn": 0.29, "Bi": 0.1}, "threshold_shift_V": 0.457, "largest_force_left_eV_per_angstrom": 0.271, "dopants": {"Bi": {"effective_coordination_number": 3.97, "oxygen_bond_angstrom": 2.212, "share_of_its_oxygens_on_Si": 0.56, "share_of_its_oxygens_on_Hf": 0.67}, "Sn": {"effective_coordination_number": 4.75, "oxygen_bond_angstrom": 2.018, "share_of_its_oxygens_on_Si": 0.1, "share_of_its_oxygens_on_Hf": 0.9}}, "Si_O_Si_bridges": 45, "oxygens_on_one_Si": 7, "O_O_bonds": 0}, "structure_from_the_learned_potentials": {"cell_angstrom": [10.5, 10.5, 28.0], "elements": "Si O O O O O O Si O Si O O Si O Si Si O O O O O O O Si O Si Si Si O Si O O Si O Si O O O Si Si O O O O O O Si Si O O O O O O Si Si O O O O O Si Si O O O O Si O Si O Si Hf O O Hf O O Hf Hf Hf O O Hf O O Hf O O O O O O Hf Hf O O Hf O O O O O O O O Hf O O Hf O O Hf Hf O O Hf O O O O O O Hf O Hf O O O Hf O O O Hf Hf Hf Hf O O O O O Hf Hf Sn O O Bi O O O Bi O O Sn", "tags": "11101010101011101001100101010110001111101001011000011100110100110100000121111222111222112121221211121112111222122122121122212111121221212121222211111111111", "positions_angstrom": [[5.829, 4.934, 11.557], [10.417, 8.527, 11.822], [0.968, 5.499, 13.322], [4.388, 4.452, 6.231], [1.279, 6.42, 10.958], [7.135, 4.186, 6.164], [9.58, 2.198, 16.943], [8.097, 5.47, 6.54], [7.19, 4.602, 10.718], [2.338, 1.19, 5.976], [6.527, 1.358, 9.957], [5.652, 2.505, 7.608], [5.731, 7.406, 9.789], [7.788, 8.317, 11.855], [9.059, 8.816, 10.945], [0.326, 8.301, 8.6], [6.685, 0.227, 12.079], [5.387, 7.601, 8.209], [7.51, 8.94, 7.142], [8.62, 1.594, 12.671], [7.235, 9.306, 17.052], [2.685, 3.723, 7.943], [7.8, 0.941, 7.733], [10.293, 2.622, 10.533], [9.202, 10.196, 5.587], [7.815, 1.111, 11.099], [0.176, 9.542, 5.918], [1.099, 5.038, 11.761], [9.549, 5.746, 5.839], [3.437, 2.931, 11.468], [8.779, 10.352, 10.612], [5.148, 8.707, 5.947], [6.307, 1.23, 8.38], [0.181, 9.492, 7.532], [2.272, 2.087, 14.209], [5.051, 6.228, 10.821], [9.48, 8.15, 9.506], [2.507, 8.492, 12.183], [7.333, 5.309, 9.243], [5.132, 10.328, 6.203], [6.122, 5.416, 13.115], [1.743, 5.409, 6.003], [5.978, 4.854, 8.445], [2.468, 4.216, 11.538], [0.517, 6.892, 7.81], [3.23, 2.156, 10.027], [1.325, 8.03, 11.177], [0.481, 6.482, 6.236], [0.49, 7.967, 5.45], [2.345, 2.781, 5.518], [3.814, 0.568, 5.658], [5.558, 8.783, 10.589], [1.526, 8.611, 9.664], [10.381, 4.113, 11.26], [2.765, 4.144, 6.373], [6.256, 7.944, 6.878], [7.247, 6.869, 9.653], [5.423, 8.605, 13.219], [8.501, 5.274, 8.115], [4.92, 3.595, 11.596], [6.557, 0.323, 5.54], [7.849, 10.387, 6.471], [10.16, 1.278, 12.947], [8.746, 2.32, 10.289], [1.267, 0.123, 5.346], [0.761, 2.621, 9.254], [5.297, 0.058, 7.829], [2.272, 2.344, 8.689], [1.971, 1.234, 7.559], [5.749, 4.013, 7.054], [7.004, 6.656, 6.26], [6.357, 9.168, 11.991], [9.984, 2.232, 22.219], [4.319, 2.247, 16.937], [7.094, 4.023, 18.898], [0.408, 5.7, 18.491], [4.635, 0.511, 18.794], [3.586, 3.981, 22.646], [2.144, 7.48, 21.124], [4.735, 5.729, 22.212], [3.055, 3.943, 17.231], [4.572, 4.03, 18.67], [4.614, 7.533, 18.712], [9.982, 5.731, 22.227], [5.984, 5.73, 20.627], [6.026, 0.479, 22.593], [0.438, 2.229, 18.574], [10.462, 10.415, 13.78], [8.834, 7.482, 22.654], [9.869, 9.402, 16.551], [8.838, 0.488, 22.654], [9.813, 0.423, 18.772], [8.835, 3.98, 22.649], [4.733, 9.227, 22.217], [0.48, 9.256, 18.55], [0.734, 9.225, 20.642], [9.834, 7.6, 18.571], [8.353, 3.864, 17.257], [2.427, 7.983, 15.109], [0.777, 3.983, 22.592], [7.128, 7.401, 18.853], [1.875, 4.043, 18.977], [6.822, 5.727, 16.749], [3.262, 9.228, 20.83], [8.328, 4.068, 15.135], [1.83, 9.446, 17.06], [1.016, 9.534, 15.166], [8.513, 2.232, 20.83], [0.778, 0.481, 22.592], [7.399, 7.482, 21.12], [1.896, 0.468, 19.025], [3.586, 7.479, 22.644], [9.985, 9.231, 22.229], [5.634, 5.778, 18.462], [8.512, 9.234, 20.843], [3.258, 5.73, 20.828], [8.368, 0.52, 17.353], [0.741, 2.23, 20.636], [1.508, 5.372, 16.805], [7.156, 0.486, 19.0], [0.732, 5.734, 20.64], [3.265, 2.228, 20.835], [6.027, 3.986, 22.592], [5.704, 2.275, 18.509], [3.587, 0.478, 22.648], [5.76, 9.25, 18.498], [1.815, 2.213, 17.188], [8.247, 7.289, 15.076], [4.34, 9.324, 16.941], [7.4, 0.482, 21.126], [1.86, 7.438, 18.768], [8.511, 5.733, 20.839], [6.026, 7.476, 22.588], [8.351, 7.503, 17.112], [7.397, 3.983, 21.12], [3.182, 0.591, 17.36], [4.733, 2.23, 22.224], [9.396, 5.68, 17.069], [5.987, 2.236, 20.642], [2.353, 0.654, 15.068], [0.776, 7.482, 22.602], [5.987, 9.226, 20.635], [2.148, 3.979, 21.119], [2.149, 0.478, 21.121], [7.301, 5.654, 14.678], [2.556, 3.47, 15.051], [4.07, 5.818, 16.896], [0.402, 4.416, 15.014], [9.821, 3.938, 18.772], [7.087, 2.127, 17.04], [0.621, 2.332, 13.909], [3.761, 7.336, 13.335], [0.458, 1.498, 11.545], [3.117, 2.03, 12.816], [3.176, 7.63, 17.151]]}, "structure_after_r2SCAN": {"cell_angstrom": [10.5, 10.5, 28.0], "elements": "Si O O O O O O Si O Si O O Si O Si Si O O O O O O O Si O Si Si Si O Si O O Si O Si O O O Si Si O O O O O O Si Si O O O O O O Si Si O O O O O Si Si O O O O Si O Si O Si Hf O O Hf O O Hf Hf Hf O O Hf O O Hf O O O O O O Hf Hf O O Hf O O O O O O O O Hf O O Hf O O Hf Hf O O Hf O O O O O O Hf O Hf O O O Hf O O O Hf Hf Hf Hf O O O O O Hf Hf Sn O O Bi O O O Bi O O Sn", "tags": "11101010101011101001100101010110001111101001011000011100110100110100000121111222111222112121221211121112111222122122121122212111121221212121222211111111111", "positions_angstrom": [[5.851, 4.884, 11.43], [10.228, 8.283, 11.823], [1.049, 5.498, 13.188], [4.388, 4.452, 6.231], [1.463, 6.428, 10.914], [7.135, 4.186, 6.164], [9.876, 2.068, 16.459], [8.097, 5.47, 6.54], [7.264, 4.612, 10.677], [2.338, 1.19, 5.976], [6.534, 1.328, 9.959], [5.652, 2.505, 7.608], [5.716, 7.402, 9.767], [7.666, 8.272, 11.784], [8.957, 8.724, 10.885], [0.326, 8.301, 8.6], [6.684, 0.213, 12.078], [5.387, 7.601, 8.209], [7.51, 8.94, 7.142], [8.704, 1.505, 12.623], [7.518, 9.223, 16.539], [2.685, 3.723, 7.943], [7.8, 0.941, 7.733], [10.286, 2.628, 10.457], [9.202, 10.196, 5.587], [7.835, 1.066, 11.079], [0.176, 9.542, 5.918], [1.187, 5.006, 11.644], [9.549, 5.746, 5.839], [3.526, 2.863, 11.295], [8.761, 10.281, 10.586], [5.148, 8.707, 5.947], [6.307, 1.23, 8.38], [0.181, 9.492, 7.532], [2.478, 1.949, 13.922], [5.049, 6.172, 10.716], [9.444, 8.116, 9.446], [2.163, 8.511, 12.472], [7.338, 5.329, 9.214], [5.132, 10.328, 6.203], [6.082, 5.355, 12.987], [1.743, 5.409, 6.003], [5.978, 4.854, 8.445], [2.51, 4.114, 11.42], [0.517, 6.892, 7.81], [3.302, 2.064, 9.899], [1.198, 8.003, 11.234], [0.481, 6.482, 6.236], [0.49, 7.967, 5.45], [2.345, 2.781, 5.518], [3.814, 0.568, 5.658], [5.448, 8.755, 10.592], [1.443, 8.656, 9.757], [10.412, 4.127, 11.181], [2.765, 4.144, 6.373], [6.256, 7.944, 6.878], [7.239, 6.887, 9.635], [5.333, 8.626, 13.183], [8.501, 5.274, 8.115], [4.988, 3.537, 11.405], [6.557, 0.323, 5.54], [7.849, 10.387, 6.471], [10.264, 1.2, 12.81], [8.738, 2.301, 10.271], [1.267, 0.123, 5.346], [0.762, 2.68, 9.193], [5.297, 0.058, 7.829], [2.272, 2.344, 8.689], [1.971, 1.234, 7.559], [5.749, 4.013, 7.054], [7.004, 6.656, 6.26], [6.29, 9.174, 11.97], [10.316, 2.086, 21.72], [4.61, 2.085, 16.484], [7.423, 3.848, 18.469], [0.688, 5.59, 18.042], [4.958, 0.345, 18.304], [3.918, 3.834, 22.146], [2.476, 7.333, 20.625], [5.066, 5.583, 21.713], [3.383, 3.798, 16.784], [4.884, 3.859, 18.232], [4.952, 7.355, 18.275], [10.314, 5.585, 21.728], [6.316, 5.584, 20.128], [6.358, 0.332, 22.094], [0.735, 2.086, 18.077], [10.582, 10.325, 13.586], [9.166, 7.336, 22.155], [10.153, 9.049, 16.086], [9.17, 0.342, 22.154], [10.127, 0.263, 18.22], [9.167, 3.834, 22.15], [5.065, 9.08, 21.718], [0.806, 9.108, 18.048], [1.066, 9.078, 20.143], [10.177, 7.449, 18.191], [8.627, 3.735, 16.798], [2.798, 7.649, 14.834], [1.109, 3.836, 22.093], [7.467, 7.249, 18.267], [2.18, 3.873, 18.499], [7.036, 5.171, 16.271], [3.594, 9.082, 20.331], [8.73, 3.931, 14.606], [2.09, 9.317, 16.51], [1.404, 9.291, 14.582], [8.845, 2.086, 20.331], [1.11, 0.335, 22.093], [7.731, 7.335, 20.621], [2.215, 0.294, 18.529], [3.918, 7.333, 22.145], [10.317, 9.084, 21.73], [5.972, 5.585, 17.986], [8.844, 9.087, 20.344], [3.59, 5.583, 20.329], [8.649, 0.415, 16.836], [1.072, 2.084, 20.137], [1.863, 5.326, 16.423], [7.482, 0.366, 18.498], [1.064, 5.588, 20.141], [3.597, 2.082, 20.336], [6.359, 3.84, 22.093], [6.004, 2.113, 18.025], [3.918, 0.331, 22.149], [6.075, 9.089, 18.001], [2.108, 2.056, 16.707], [8.323, 7.145, 14.67], [4.615, 9.131, 16.514], [7.732, 0.336, 20.626], [2.198, 7.334, 18.335], [8.843, 5.586, 20.34], [6.358, 7.33, 22.089], [8.786, 7.532, 16.597], [7.729, 3.836, 20.621], [3.482, 0.414, 16.877], [5.065, 2.083, 21.725], [9.68, 5.607, 16.572], [6.319, 2.09, 20.143], [2.635, 0.462, 14.643], [1.108, 7.335, 22.103], [6.319, 9.079, 20.136], [2.48, 3.833, 20.62], [2.481, 0.332, 20.622], [7.53, 5.433, 14.324], [2.871, 3.343, 14.672], [4.433, 5.643, 16.456], [0.62, 4.271, 14.795], [10.13, 3.821, 18.257], [7.38, 2.012, 16.544], [0.824, 2.204, 13.705], [3.838, 7.194, 13.021], [0.48, 1.45, 11.375], [3.279, 1.84, 12.526], [3.503, 7.413, 16.755]]}, "run_times": ["melt and quench of 2 cells with the learned potential PET-MAD, 64 runs (155 atoms): 1,879 to 5,284 s each on 4 vCPUs (AMD EPYC, Intel Xeon).", "r²SCAN relaxation, 128 runs (155 atoms): 81 to 1,087 s each on 16 vCPUs (AMD EPYC, Intel Xeon).", "HSE06 single point, 4 runs (155 atoms): 502 to 830 s each on 16 vCPUs (AMD EPYC, Intel Xeon)."]}